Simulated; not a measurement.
{"formula": "Sc5ZrPd4", "space_group": "P4/mmm", "property": "relaxed structure and formation energy", "method": {"name": "r²SCAN", "program": "dft", "known_error": "On alloys and other crystals with few anions or none in our tests, it missed measured formation enthalpies by 0.05 eV per atom and volumes by 1.5% on average. Its competing phases and elements may have used any of our builds. Put on one zero, their energies agreed within 0.13 meV per atom in nine of ten, but about one magnetic run in fifty ended in another state."}, "notes": ["A learned potential took the relaxation's first steps, and DFT finished it. No distortion of lower symmetry was looked for, except any that an order of spins or orbitals brings, so the crystal may be unstable against one.", "The hull is built from a list of measured and predicted phases of these elements, in the same method. Most of those were relaxed by a learned potential and then loosely by DFT, which in a few left the potential's cell as it was.", "In our tests the cohesive energies of 22 transition metals missed by 0.4 eV per atom on average, and a compound carries its elements' errors in proportion.", "The states at the Fermi level are averaged over about 0.1 eV.", "A label such as Sc1 counts that element's sites, in the structure's order.", "The formation energy is relative to hcp Sc (ferromagnetic in r²SCAN, unlike the real metal; the moments lower that metal by about 40 meV per Sc atom), ω-Zr (lower in r²SCAN than its usual form) and fcc Pd (ferromagnetic in r²SCAN, unlike the real metal; the moments lower that metal by about 10 meV per Pd atom).", "Our list of phases has no other structure of this formula, so none was compared."], "values": {"formation_energy_eV_per_atom": -0.717, "energy_above_hull_meV_per_atom": 27, "cohesive_energy_eV_per_atom": 4.94, "band_gap_eV": 0.0, "states_at_fermi_level_per_eV_per_atom": 0.7, "unenhanced_sommerfeld_coefficient_mJ_per_K2_per_mol_of_atoms": 1.65, "density_g_per_cm3": 6.47, "volume_Å3_per_atom": 19.03, "magnetic_order": "none", "dimensions_of_bonding": 3, "is_polar": false, "nearest_neighbours_Å": {"Sc–Pd": 2.84, "Sc–Zr": 3.2}, "neighbours": {"Sc1": "8 Pd at 2.86 Å and 6 Sc (4 at 3.29 and 2 at 3.31 Å)", "Sc2": "8 Pd (4 at 2.84 and 4 at 2.85 Å) and 6 Sc (1 at 3.28, 4 at 3.29 and 1 at 3.31 Å)", "Sc3": "4 Pd at 2.86 Å, 4 Zr at 3.20 Å and 5 Sc (1 at 3.28 and 4 at 3.29 Å)", "Zr": "8 Sc at 3.20 Å and 4 Zr at 3.29 Å [cuboctahedron]", "Pd1": "8 Sc (4 at 2.85 and 4 at 2.86 Å) and 6 Pd (1 at 3.27, 4 at 3.29 and 1 at 3.33 Å)", "Pd2": "8 Sc (4 at 2.84 and 4 at 2.86 Å) and 5 Pd (1 at 3.27 and 4 at 3.29 Å)"}, "shortest_distances_of_other_pairs_Å": {"Zr–Pd": 3.87}, "lowest_mixture_of_other_formulas": [{"formula": "ScPd", "space_group": "Pm-3m", "share_of_atoms": 0.625, "formation_energy_eV_per_atom": -0.908, "structure_is_from": "the Materials Project"}, {"formula": "Sc2Pd", "space_group": "Fd-3m", "share_of_atoms": 0.263, "formation_energy_eV_per_atom": -0.662, "structure_is_from": "the Materials Project"}, {"formula": "ScZr8", "space_group": "P6/mmm", "share_of_atoms": 0.113, "formation_energy_eV_per_atom": -0.02, "structure_is_by_analogy": true}], "energy_above_that_mixture_meV_per_atom": 27}, "structure": {"cell": {"a": 3.288, "c": 17.605}, "sites": [["Sc", "1a", 0, 0, 0], ["Sc", "2g", 0, 0, 0.1882], ["Sc", "2g", 0, 0, 0.3747], ["Zr", "1d", 0.5, 0.5, 0.5], ["Pd", "2h", 0.5, 0.5, 0.0946], ["Pd", "2h", 0.5, 0.5, 0.2804]], "relaxed_in": "r²SCAN", "before_relaxation": {"source": "a calculated one from the Alexandria database", "space_group": "P4/mmm", "cell": {"a": 3.282, "c": 17.816}, "sites": [["Sc", "1a", 0, 0, 0], ["Sc", "2g", 0, 0, 0.1901], ["Sc", "2g", 0, 0, 0.378], ["Zr", "1d", 0.5, 0.5, 0.5], ["Pd", "2h", 0.5, 0.5, 0.0954], ["Pd", "2h", 0.5, 0.5, 0.2822]]}}, "notes_on_the_results": {"notes": ["No lower state came from starting with parallel or opposed spins."]}, "run_times": {"relaxation_and_ground_state": ["The learned potential PET-MAD, first guess at the structure, which DFT may not use (10 atoms): 13 s on 4 vCPUs (AMD EPYC).", "r²SCAN single point, 9 runs: from 9 s (10 atoms, 196 k-points, light settings) to 41 s (20 atoms, 81 k-points, spin-polarised, light settings) on 4 vCPUs (AMD EPYC), summing to 2.5 min.", "r²SCAN single point, 3 runs (20 atoms, spin-polarised, light settings): from 17 s (128 k-points) to 22 s (98 k-points) on 16 vCPUs (AMD EPYC), summing to 60 s.", "r²SCAN relaxation (10 atoms, 256 k-points, 5 steps): 15 s on 16 vCPUs (Intel Xeon).", "r²SCAN single point with band energies (10 atoms, 288 k-points, bands at 141 k-points): 14 s on 16 vCPUs (AMD EPYC).", "Together these used 35 vCPU-minutes."]}}